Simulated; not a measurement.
{"formula": "Zr2BS", "space_group": "R-3m", "property": "orbital make-up of the electronic states", "method": {"name": "r²SCAN, with Löwdin's projections of the states", "program": "our DFT code", "known_error": "In our tests on 61 crystals, our DFT code and VASP agreed within 0.05 eV on a centre and 1 point on a share nine times in ten, but another choice of orbitals often changes a share by 10 to 60% of itself, and typically moves a centre by 0.1 eV, or by 0.3 for an early metal's d and 0.7 for a metal's p."}, "notes": ["Our DFT code projects the states on free atoms' orbitals, made orthogonal by Löwdin's method, and our own script averages over energy, so counts and shares are approximate.", "A shell's centre is the mean energy of the middle 80% of its filled states, over all its element's atoms, and its marks are the means around their 10% and 90% points. Its count includes its share of the bonds, so a formally empty shell has one too.", "Energies are from the Fermi level, and states are counted down to −17 eV. A shell may have gaps between its marks, so its centre is a mean and needn't be a level. Weight in a distant band can pull a mark far out, and the centre too.", "Densities of states are of both spins, and are converged to about 5%, except beside narrow peaks and in dips. Those at the Fermi level are averaged over about 0.1 eV, so beside a steep edge they take in its tail.", "The rest of the states lies in shells that aren't named, such as most elements' outer s, or in no orbital, as between the atoms. Most metals' empty p shells aren't projected on, so their neighbours' counts and shares take in part of that weight."], "caution": "The crystal's structure or ground state is in some doubt; see the notes after the results.", "structure": {"cell": {"a": 3.538, "c": 18.249}, "sites": [["Zr", "6c", 0, 0, 0.2627], ["B", "3a", 0, 0, 0], ["S", "3b", 0, 0, 0.5]], "relaxed_in": "r²SCAN", "starting_structure": "a calculated one from the Alexandria database"}, "values": {"filled_shells": {"Zr 4d": {"electrons_per_atom": 2.9, "centre_eV": -3.07, "lower_mark_eV": -7.3, "upper_mark_eV": -0.8}, "B 2p": {"electrons_per_atom": 2.6, "centre_eV": -2.09, "lower_mark_eV": -3.6, "upper_mark_eV": -1.2}, "S 3p": {"electrons_per_atom": 4.6, "centre_eV": -5.17, "lower_mark_eV": -6.6, "upper_mark_eV": -3.3}}, "states_at_the_fermi_level_per_eV_per_atom": 0.31, "mean_states_per_eV_per_atom_in_ranges_from_the_fermi_level": {"−1.5 to 0 eV": 0.28, "−0.3 to 0 eV": 0.29, "0 to 0.3 eV": 0.36, "0 to 1.5 eV": 0.38}, "shares_at_the_fermi_level_percent": {"Zr 4d": 77, "B 2p": 11, "S 3p": 8, "the rest": 4}, "states_at_the_fermi_level_per_eV_per_atom_of_its_element": {"Zr 4d": 0.48, "B 2p": 0.14, "S 3p": 0.1}}, "ground_state": {"method": "r²SCAN", "program": "our DFT code", "energy_above_hull_meV_per_atom": 23, "magnetic_order": "none"}, "notes_on_the_results": {"notes": ["Within 1.5 eV of the Fermi level the density of states, per eV and atom and averaged over about 0.1 eV, is highest (0.93) at the lower end of that range. Within 1.5 eV of the Fermi level it is lowest (0.12) at −1.05 eV.", "The remaining notes are on the crystal's structure and ground state.", "The crystal lies 23 meV per atom above another structure of this formula, one from OQMD in space group P6_3/mmc."]}, "run_times": {"this_property": ["Our DFT code, r²SCAN single point with density of states (4 atoms, 12×12×12 k-mesh, 22×22×22 k-mesh for the density of states): 9 s on 16 vCPUs (AMD EPYC)."]}}